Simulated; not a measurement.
{"formula": "Pd3P2S8", "space_group": "P-3m1", "property": "relaxed structure and ground state", "method": {"name": "AM05", "program": "VASP 6.6.1", "in_general": "The crystal is relaxed with density functional theory in VASP, a plane-wave PAW code, using AM05, a GGA functional, with spin. DFT starts from a learned potential's guess (PET-MAD or PET-OMat) where that lies near the starting structure, and from the starting structure too where the guess goes far. A few collinear magnetic orders are tried wherever a moment survives, and the relaxation keeps the starting symmetry unless such an order lowers it. All this is at 0 K, for perfectly ordered crystals, without zero-point energy, spin–orbit coupling, a Hubbard U or long-range dispersion forces. VASP gives the energies, forces and stresses, and our own optimiser moves the atoms and the cell, with the stress corrected for the finite cutoff."}, "structure": {"cell": {"a": 7.132, "c": 7.535}, "sites": [["Pd", "3e", 0.5, 0, 0], ["P", "2d", "1/3", "2/3", 0.3125], ["S", "2d", "1/3", "2/3", 0.566], ["S", "6i", 0.1858, 0.8142, 0.1684]], "relaxed_in": "AM05", "starting_structure": "a measured one from the Crystallography Open Database", "before_relaxation": {"space_group": "P-3m1", "cell": {"a": 6.836, "c": 7.239}, "sites": [["Pd", "3e", 0.5, 0, 0], ["P", "2d", "1/3", "2/3", 0.3], ["S", "2d", "1/3", "2/3", 0.58], ["S", "6i", 0.174, 0.826, 0.177]]}}, "values": {"volume_Å3_per_atom": 25.53, "density_g_per_cm3": 3.19, "band_gap_eV": 1.67, "least_direct_gap_eV": 1.74, "magnetic_order": "none"}, "measured": ["Measured at an unlisted temperature: a = 6.836 Å and c = 7.239 Å (Bither et al., Journal of Solid State Chemistry 3, 300, 1971; COD 1527147). The relaxed volume is 13.3% larger. In the measured cell, the relaxed fractional coordinates put every atom within 0.16 Å of its measured place."], "notes_on_the_results": {"notes": ["Relaxed Pd₃P₂S₈: space group P-3m1, 13 atoms in the primitive cell, 25.53 Å³ per atom, 3.19 g/cm³", "Neighbours: Pd has 4 S at 2.33 Å [PdS₄ square, angles 85 to 95°]. P has 4 S (1 at 1.91 and 3 at 2.12 Å). S1 has 1 P at 1.91 Å. S2 has 1 P at 2.12 Å and 2 Pd at 2.33 Å. The shortest Pd–Pd distance is 3.57 Å.", "The strongest bonds, judged by their lengths, form layers, and the shortest contact between those is Pd–S at 3.86 Å.", "DFT ends in this structure both from the starting structure and from a learned potential's guess.", "Elemental S couldn't be calculated in AM05, so there is no formation energy.", "Magnetism: no moments survive from a start with parallel spins.", "Band gap (AM05): 1.67 eV, indirect, from A to K. The least direct gap is 1.74 eV, at K."]}, "run_times": {"this_calculation": ["VASP, AM05 single point, 2 runs (13 atoms, 18 k-points, spin-polarised, light settings): 79 s to 15 min each on 16 vCPUs (AMD EPYC).", "The learned potential PET-OMat, finite-difference Hessian to precondition DFT's relaxation, 3 runs (13 atoms): 7 to 8 s each on 4 vCPUs (AMD EPYC), summing to 23 s.", "VASP, AM05 relaxation, 3 runs (13 atoms): from 3.7 min (18 k-points, 5 steps) to 9.5 min (18 k-points, 11 steps) on 16 vCPUs (Intel Xeon), summing to 18 min.", "VASP, AM05 single point with band energies (13 atoms, 36 k-points, bands at 59 k-points): 1.9 min on 16 vCPUs (AMD EPYC).", "Together these used 9.6 vCPU-hours."]}}